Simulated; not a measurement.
{"formula": "K2CdP2O7", "space_group": "C2/c", "property": "lattice thermal conductivity", "of": {"temperature_K": 300}, "method": {"name": "the phonons' Boltzmann equation with three-phonon, four-phonon and isotope scattering, and wave-like tunnelling between branches, on forces from r²SCAN", "program": "The DFT code, and phono3py 4.13, with our own scripts for the force constants, the four-phonon rates and the isotopes' scattering", "known_error": "In our test of r²SCAN near 300 K on 44 crystals that are bonded in three dimensions, it lay typically 13% above single crystals' measured values and 50% above polycrystals', and one in ten was off by a factor of 2. Our first tests had four-phonon rates from the quartic constants alone. With this record's method, on r²SCAN's or r²SCAN+rVV10's forces from the DFT code, 68 crystals' conductivities near 300 K lay a median of 12% above their measured values, and missed them by a factor of 1.3 on average. Most of those have no molecular ion."}, "notes": ["The conductivity is a mean over directions, for the perfect lattice as it is at 0 K, whether or not that survives to this temperature.", "The force constants were fitted to the forces in 70 randomly displaced supercells, with Born charges found by perturbation theory with r²SCAN.", "The strongest bonds set the cubic forces' share, which says little of a loosely held atom.", "The carriers' medians are weighted by the heat that each mode carries, and that of the free path needn't be the product of the other two. These medians follow whichever modes still carry the heat, so more scattering can raise them.", "Branches are counted from the lowest at each wavevector.", "The phonons' mesh has 270 wavevectors, and a listed mode's share of the heat is that of all its equivalent wavevectors together. The modes nearest Γ also stand for the longer waves that the mesh misses, so their shares, and those of the lowest frequencies, depend on the mesh.", "Tunnelling between branches is in the conductivity, and is left out of the shares of the heat and of the medians.", "An element's sites are numbered in the order in which the structure lists them.", "Wavevectors q are in the reciprocal axes of the conventional cell.", "The remaining notes are on the crystal's structure and ground state.", "The gap in r²SCAN is typically 20 to 30% too narrow, by our tests."], "structure": {"cell": {"a": 9.766, "b": 5.56, "c": 12.806, "beta": 106.88}, "sites": [["K", "8f", 0.1497, 0.2073, 0.668], ["Cd", "4c", 0.25, 0.25, 0], ["P", "8f", 0.027, 0.2828, 0.3699], ["O", "4e", 0, 0.1554, 0.25], ["O", "8f", 0.1048, 0.4818, 0.8654], ["O", "8f", 0.1123, 0.0957, 0.4467], ["O", "8f", 0.1241, 0.3219, 0.1215]], "relaxed_in": "r²SCAN", "starting_structure": "a measured one from the Crystallography Open Database"}, "values": {"conductivity_W_per_m_K": 1.5, "conductivity_by_axis_W_per_m_K": {"a": 1.5, "b": 1.5, "c": 1.5}, "principal_conductivities_W_per_m_K": [1.3, 1.5, 1.6], "isotopically_pure_conductivity_W_per_m_K": 1.5, "conductivity_in_100_nm_grains_W_per_m_K": 1.3, "conductivity_by_axis_within_one_100_nm_grain_W_per_m_K": {"a": 1.4, "b": 1.3, "c": 1.4}, "frequency_below_which_heat_is_carried_in_100_nm_grains_cm-1": {"50%": 63, "90%": 515}, "percent_of_heat_by_the_lowest_three_branches_in_100_nm_grains": 49, "lattice_thermal_diffusivity_mm2_per_s": 0.7, "isochoric_heat_capacity_MJ_per_m3_K": 2.12, "heat_carriers": {"median_free_path_nm": 6.9, "median_speed_km_per_s": 2.3, "median_lifetime_ps": 3.0, "percent_of_heat_capacity_that_carries_half_the_heat": 1.3}, "frequency_below_which_heat_is_carried_cm-1": {"50%": 56, "90%": 362}, "percent_of_heat_by_frequency_cm-1": {"0 to 100": 74, "100 to 200": 14, "200 to 300": 2, "300 to 400": 1, "400 to 500": 0, "500 to 600": 5, "over 600": 4}, "percent_of_heat_by_branch": {"1": 21, "2": 21, "3": 12, "4": 5, "5": 9, "6": 2, "7 to 72": 30}, "modes_that_carry_the_most_heat": [{"branch": 3, "at": "q = (1/5, 0, 0)", "equivalent_wavevectors": 2, "frequency_cm-1": 37, "speed_km_per_s": 5.2, "lifetime_ps": 9.8, "percent_of_heat": 3.6}, {"branch": 1, "at": "q = (0, 1/9, 0)", "equivalent_wavevectors": 2, "frequency_cm-1": 17, "speed_km_per_s": 2.5, "lifetime_ps": 41, "percent_of_heat": 3.2}, {"branch": 3, "at": "q = (0, 1/9, 0)", "equivalent_wavevectors": 2, "frequency_cm-1": 36, "speed_km_per_s": 5.2, "lifetime_ps": 8.8, "percent_of_heat": 3.0}, {"branch": 2, "at": "q = (1/5, 1/9, 0)", "equivalent_wavevectors": 4, "frequency_cm-1": 28, "speed_km_per_s": 2.9, "lifetime_ps": 12, "percent_of_heat": 2.3}, {"branch": 1, "at": "q = (1/5, 0, −1/3)", "equivalent_wavevectors": 2, "frequency_cm-1": 25, "speed_km_per_s": 2.5, "lifetime_ps": 20, "percent_of_heat": 2.0}, {"branch": 2, "at": "q = (0, 1/9, 1/3)", "equivalent_wavevectors": 4, "frequency_cm-1": 36, "speed_km_per_s": 3.1, "lifetime_ps": 6.8, "percent_of_heat": 1.8}, {"branch": 1, "at": "q = (1/5, 1/9, 0)", "equivalent_wavevectors": 4, "frequency_cm-1": 24, "speed_km_per_s": 2.7, "lifetime_ps": 9.6, "percent_of_heat": 1.6}, {"branch": 5, "at": "q = (0, 0, 1/3)", "equivalent_wavevectors": 2, "frequency_cm-1": 47, "speed_km_per_s": 4.5, "lifetime_ps": 4.3, "percent_of_heat": 1.6}], "heat_capacity_weighted_anharmonic_linewidth_percent_of_frequency": 3.3, "cubic_forces_at_classical_thermal_displacements_percent_of_harmonic": 15, "four_phonon_percent_of_heat_carrying_phonons_scattering": 15, "tunnelling_percent_of_conductivity": 24}, "ground_state": {"method": "r²SCAN", "program": "dft", "energy_above_hull_meV_per_atom": 0, "magnetic_order": "none"}, "notes_on_the_results": {"notes": ["The isotopes' scattering is by Tamura's formula, with each atom's density of modes from our own sum over 13,888 wavevectors, in place of phono3py's widths.", "The four-phonon rates are our own sum of the golden rule. Beside the quartic constants, their amplitude has the cubic ones in second order, which cancel much of the quartic term where stiff bonds swing.", "Resonances, which the three-phonon rates already count, are subtracted from the four-phonon ones, and a rate that then falls below zero is set to zero.", "The direction of the lowest principal value lies 34° from the normal to b and c.", "The conductivity along c may not be converged, since the mesh of phonons has no more wavevectors along c than the coarser one that checks it.", "The conductivity would be 15% higher without four-phonon scattering, and unchanged in the relaxation-time approximation.", "Our own correction for the longest sound waves, which phono3py's mesh samples poorly, gives 11% of the conductivity.", "The grains' walls are taken to scatter every phonon. The conductivity in grains includes 0.36 W/(m K) of tunnelling, which was calculated again with the walls' scattering added to the modes' widths. The values by axis within one grain include tunnelling.", "Tunnelling isn't calculated again for the mean values without four-phonon scattering and with one isotope of each element, but is held at 0.36 W/(m K).", "By the fitted force constants, the lowest optical mode at Γ is 54 cm⁻¹, moving the atoms mostly along b, with 43% of its kinetic energy on Cd, 34% on O (19% on O3), 11% on K and 11% on P; and the lowest mode of the waves that double the cell, at q = (0, 0, 1/2), is 33 cm⁻¹, with 35% of its kinetic energy on Cd, 30% on O (12% on O3), 21% on K and 14% on P. Under 40 cm⁻¹ the fit can be off by tens of cm⁻¹, and can hide a weak instability. A mode can be low because its atoms are heavy, so these shares needn't show which atom is held most loosely.", "A separate calculation of its harmonic spectrum, by frozen waves, found no imaginary mode at its own wavevectors."]}, "run_times": {"this_property": ["Drawing of randomly displaced supercells: 2 s on 4 vCPUs (AMD EPYC).", "r²SCAN single point, 70 runs: from 6 s (72 atoms, 4 k-points) to 29 s (120 atoms, 3 k-points) on 16 vCPUs (AMD EPYC), summing to 16 min.", "r²SCAN single point, 4 runs (72 atoms, 3 k-points): 18 to 19 s each on 4 vCPUs (AMD EPYC), summing to 73 s.", "r²SCAN DFPT permittivity and Born charges with their ground state (24 atoms, 32 k-points, further k-points of its own for the field's response): 24 s on 16 vCPUs (AMD EPYC).", "phono3py and our own script, phonon Boltzmann transport with three-phonon scattering and randomly sampled four-phonon processes, after a fit of force constants to given forces (24 atoms, 270 three-phonon q-points): 15 min on 16 vCPUs (AMD EPYC).", "Together these used 8.3 vCPU-hours."]}}